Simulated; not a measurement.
{"formula": "MnVO4", "space_group": "Cm", "property": "refractive index and optical absorption", "method": {"name": "r²SCAN+U by independent particles, moved to HSE06's gap, without excitons, local fields, phonons or spin–orbit coupling", "program": "dft", "known_error": "We have no test on magnets, and in our tests on 54 other crystals with direct gaps over 1.2 eV, it missed the refractive index measured below the gap by 3% on average."}, "notes": ["The onsets share the error of HSE06's gap. In our tests on 44 magnetic insulators of 3d metals, HSE06 missed the measured gap, mostly an edge of absorption, by 0.7 eV on average, and was usually too wide.", "The remaining notes are on the crystal's structure and ground state.", "In our tests on oxides, the gap in r²SCAN with a U missed measured ones by 0.5 eV on average, and was about as often too wide as too narrow.", "r²SCAN+U can choose the wrong magnetic order, or give one to a crystal that really has none."], "caution": "Some of these results are doubtful; see the notes after them.", "values": {"refractive_index_at_long_wavelengths": 2.63, "electronic_permittivity": 6.92, "refractive_index_at_589_nm": 3.07, "refractive_index_at_589_nm_by_polarisation": {"perpendicular to the bc plane": 2.67, "along b": 3.13, "along c": 3.38}, "birefringence_at_long_wavelengths": 0.464, "birefringence_at_589_nm": 0.713, "abbe_number": null, "onset_of_direct_absorption_at_1_per_μm_eV": 2.21, "onset_above_band_gap_eV": 0.23, "onset_of_direct_absorption_at_10_per_μm_eV": 2.4, "direct_absorption_at_589_nm_per_μm": 0, "efficiency_of_an_ideal_solar_cell_0.5_μm_thick_by_direct_absorption_percent": 16.0}, "structure": {"cell": {"a": 8.968, "b": 6.396, "c": 5.721, "beta": 129.38}, "sites": [["Mn", "2a", 0, 0, 0], ["Mn", "2a", 0.4797, 0, 0.2317], ["V", "2a", 0.038, 0, 0.5323], ["V", "2a", 0.5152, 0, 0.7436], ["O", "2a", 0.2814, 0, 0.7735], ["O", "2a", 0.3154, 0, 0.3284], ["O", "2a", 0.6439, 0, 0.1349], ["O", "2a", 0.6813, 0, 0.6964], ["O", "4b", 0.4879, 0.3124, 0.2509], ["O", "4b", 0.4896, 0.3072, 0.7273]], "relaxed_in": "r²SCAN+U (U = 1.7 eV on Mn and 1 eV on V)", "starting_structure": "a calculated one from the Alexandria database"}, "ground_state": {"method": "r²SCAN+U", "program": "dft", "energy_above_hull_meV_per_atom": 39, "magnetic_order": "antiferromagnetic", "kind_of_order_is_decided_in_this_method": false}, "notes_on_the_results": {"notes": ["Every transition is moved up by 1.17 eV, which makes the least direct gap 2.21 eV, as in HSE06. The band gap in HSE06 is 1.98 eV, and without phonons nothing is absorbed between the two.", "The transition across r²SCAN+U's least direct gap is weak: its Kane energy 2|p|²/m is 0.09 eV, as a mean over polarisations. Several states lie at each end, and the Kane energy is summed over those at one end. The first transition at that point whose mean Kane energy is 1 eV or more lies 1.76 eV higher.", "Some polarisation reaches 1 per μm at 2.21 eV, and at 2.32 eV all of them do, a spread of 0.11 eV. The first polarisation lies at 16° from c and the last at 61° from c, 77° apart.", "Up to 9 eV, the mean ε₂, smoothed by 0.1 eV, has peaks of 4.6 at 2.6 eV and 7.4 at 4.8 eV.", "The mean index rises by 0.2956 from 656 to 486 nm, for an Abbe number of 7.0, which doesn't count, since the crystal absorbs at or near those wavelengths.", "Sunlight (AM1.5G) offers 15.1 mA/cm² above the band gap of 1.98 eV, of which a film 500 nm thick on a mirror, with no reflection at its front, absorbs 10.4 by direct transitions. With only the radiative loss of a perfect absorber with that gap, a film's efficiency would be 16.0%. That is as uncertain as the absorption near the edge.", "The shift exceeds the gap that it corrects, so the strength of the absorption near the edge is uncertain. Where that absorption is strong, the index is uncertain too, even at long wavelengths. In a magnet one shift for all transitions is crude, and those within an ion's own shell, which colour many such crystals, are missing.", "The remaining notes are on the crystal's structure and ground state.", "The crystal's relaxation began in space group Cc with 12 atoms in the primitive cell, and didn't keep that symmetry.", "Another structure of this formula, one from the Materials Project in space group Imma, lies 34 meV per atom below the crystal.", "Against the structure on which the magnetic orders were first compared, the lowest one's relaxation strains the crystal by up to 4.2% and shifts atoms by up to 0.23 Å."]}, "run_times": {"this_property": ["HSE06 single point with band energies (48 atoms, 16 k-points, bands at 6 k-points, spin-polarised): 3.6 min on 32 vCPUs (Intel Xeon).", "r²SCAN+U single point with independent-particle optics (48 atoms, 96 k-points, 48-point k-mesh for the optics, 408 bands, k·p interpolation between the k-points, spin-polarised): 9.8 min on 16 vCPUs (Intel Xeon).", "r²SCAN+U single point with independent-particle optics (48 atoms, 96 k-points, 1 k-point for the optics, 138 empty bands, spin-polarised): 8.9 min on 16 vCPUs (Intel Xeon).", "Together these used 6.9 vCPU-hours."]}}